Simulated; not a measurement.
{"fragment": "H2", "formula": "H2", "covered_by": "H*, 6 in the cell, or 6.6 a nm²", "face": "CoAl(110)", "about": "Part of a network of reactions for the thermal atomic layer deposition of CoAl on itself. The slab was cut from the crystal at rev-vdW-DF2's lattice (a = 2.839 Å), and is 6.2 Å thick, with its lowest 50% of atoms held and Al and Co outermost. It's the face that NiAl and RhAl have lowest in rev-vdW-DF2, and its surface energy is 5% above that of CoAl's own lowest, (210), at the middle of the film's range of chemical potentials. In rev-vdW-DF2's tests of this slab with Cl, CO and an adatom, a finer k-mesh than the energies' moved an energy of adsorption by up to 0.02 eV (0.8%), a wider cell (where the site was the same) by 0.006 eV (0.3%), and more held layers by 0.04 eV (1.9%), where the percentages are of those energies' mean size. The clean slab has no moment in rev-vdW-DF2, but r²SCAN+rVV10 has a magnetic state that is 41 meV an atom lower, which isn't used.", "method": "Plane-wave PAW DFT in our DFT code. rev-vdW-DF2 made the structures and vibrations, from starts that learned potentials proposed, and r²SCAN+rVV10, optB88-vdW and RPBE are single points on those structures. optB88-vdW is close kin to rev-vdW-DF2, so their agreement shows little. RPBE has no dispersion, so it binds large fragments too weakly, to the slab and to each other. A star marks what is adsorbed. Energies are electronic, with no zero-point energy unless they say so. PET-MAD ran with D3 dispersion. The slab is Al32Co32, with its lowest 32 atoms held, in a cell of 0.91 nm² by 22.5 Å, with a dipole correction. Its k-mesh is 2×2 shifted for structures and 3×3 shifted for energies, which are extrapolated from a Gaussian smearing of 0.2 eV. Each energy had a search for lower electronic states. rev-vdW-DF2's also tested for a magnet, and the other methods have spin only where it found one. In a bond or a structure the slab's atoms are marked (s) and the layer's (l), and z is from the slab's highest atom under the layer alone. Atoms count as bonded within 1.22 times the sum of their covalent radii plus 0.1 Å, and hollows of different stacking aren't told apart. Wavenumbers are with the slab held still, so by the reduced mass the stretch of a bond to one of its atoms is too low, by up to about half where that atom is much the lighter. The layer is held still too, so the stretch of a heavy atom's bond to one of its light atoms can be several times too low. The layer's copies are spectators, and whatever the equation names is added to them. Every structure has that same count, which stay whole on the slab but are arranged anew, and its energy is taken against the layer alone, as its own search arranged it, which needn't be the lowest way. What is added can squeeze the spectators into the rest of a small cell, which can cost more than on a wide face at this coverage. Only a metal atom that is added, bare or in a complex, may bond to spectators, and not if one of its ligands is their like. Any other bond to one counts as another species, and so as another step. Whether such a layer would form, or last at a process's temperature, isn't tested here.", "the_layer_alone_in_rev-vdW-DF2": {"copies_by_their_bonds": {"H to 2 Co": 6}}, "known_errors": ["Against 9 binding energies of H, O and small molecules on Ru, Rh and Ir, derived from measurements, the mean absolute error was 0.33 eV (29% of the mean size) in rev-vdW-DF2, 0.49 (43%) in r²SCAN+rVV10, 0.33 (29%) in optB88-vdW and 0.29 (25%) in RPBE. In rev-vdW-DF2, all of them were too strong. RPBE's error is mostly that of NH₃ and two alkanes, which it binds too weakly or not at all. In rev-vdW-DF2, 7 differences between them of over 0.2 eV (0.61 on average) were 25% off, and 100% had the right sign. So rev-vdW-DF2 missed our pass mark (0.2 eV and 25%, with differences under 50% off and 85% right in sign). Trends between faces are barely tested. No measured case had a halogen, a precursor or a large ligand, or was on Mo or a compound.", "That check is of clean faces. Among spectators only two values were checked, water's binding among O on Ru and CO's barrier to burning among O on Rh (with 0.44 of a layer, against the measured 0.5), and the mean absolute error was 0.18 eV (20% of the mean size) in rev-vdW-DF2, 0.33 (37%) in r²SCAN+rVV10, 0.18 (21%) in optB88-vdW and 0.27 (30%) in RPBE. These are too few for a pass.", "A lower arrangement may exist. A fragment that is no step's reactant has seldom had such a start.", "Of 161 random states and tops on covered faces, a search twice as long from another seed found one lower by over 0.1 eV for 29 (18%), by 1.12 eV at most, and only a higher one for 25. It found one for 1 of the 2 that had none.", "In 14 random cases with no spin in the narrower cells, VASP's r²SCAN+rVV10 gave the saddles' heights over their two ends within 0.008 eV of this program's on average (1.0% of their mean size), and 0.04 eV at worst."], "search": "The learned potential PET-MAD relaxed 56 starts, and then 32 changes to the lowest. The starts brought the free molecule down onto the layer or into a hole in it, or took its poses from the clean face, so a lower form may lie behind a barrier. Some were set aside, as it left the surface (24 starts); it broke up (1 start). Another learned potential relaxed the lowest again. DFT relaxed 4 of the proposed structures.", "reaction": "H2(g) → H2*", "its_energy_eV": {"covered": {"rev-vdW-DF2": -0.05, "r²SCAN+rVV10": -0.05, "optB88-vdW": -0.06, "RPBE": 0.01, "range": "0.07 eV, of values near zero (0.01 eV without RPBE)", "signs": "too near zero to tell"}, "clean": {"rev-vdW-DF2": -0.04, "r²SCAN+rVV10": -0.04, "optB88-vdW": -0.05, "RPBE": 0.0}}, "entrance": "PET-MAD pressed the molecule through the layer onto the slab and lifted it off in several ways, and DFT relaxed only the highest point of the lowest one or two, with the height of its centre held and springs that keep its bonds from stretching far, which can raise it. A point whose layer then moved by over 0.8 Å is passed over, so the easiest way in may be lower. It lay 2.2 Å from the slab, and at 0.17 eV against the free molecule in rev-vdW-DF2. It was still 1.1 Å above the layer there, so that energy probably comes from bending the molecule or rearranging the layer, which weren't told apart. It may be a real cost of getting ready to bind, or may be the search's.", "in_rev-vdW-DF2": {"bonded": "it lies clear of the slab", "bonded_on_the_clean_face": "no bond to the slab", "bonds_to_the_slab_Å": "none, and the nearest contact is 3.67 Å", "own_bonds_Å": {"H1–H2": 0.75}, "bader_charge_e": -0.01, "bader_charges_e": {"H1": -0.01, "H2": -0.0}, "work_function_eV": {"the_layer_alone": 4.85, "with_it": 4.83}, "wavenumbers_cm-1": "96i 74 100 147 159 4282", "to_the_nearest_spectators_Å": ["H1–H(l) 3.17", "H2–H(l) 3.20", "H1–H(l) 3.50"], "structure_Å": "H1 0.00 0.00 3.48; H2 0.66 -0.34 3.58; H(l) -0.72 1.59 0.84; H(l) 2.36 -0.64 0.88; H(l) -2.21 -0.78 0.88"}, "doubts": ["Some of these results are doubtful; see the notes after them."], "notes_on_the_results": {"doubts": ["H2* has an imaginary mode, of 96i cm⁻¹, so a lower structure may lie near.", "In rev-vdW-DF2 2 of 4 starts of H2* didn't stay as they were. The lowest of those became 2 H*, 0.81 eV below the given state, which may be short-lived.", "In rev-vdW-DF2 2 of 5 starts of H2* on the clean face didn't stay as they were. The lowest of those became 2 H*, 1.39 eV below the given state, which may be short-lived.", "On PET-MAD 16 of 40 starts of H2* on the clean face broke up, so it may split as it lands. Its state is only the lowest that stayed whole."]}, "run_times": ["a search for a fragment's layers with the learned potential PET-MAD (85 atoms): 1,610 s on 16 vCPUs (AMD EPYC).", "anneals by molecular dynamics, and relaxations with a learned potential, and not DFT (70 atoms): 85 s on one shared H100.", "relaxations with a learned potential, and not DFT, 2 runs (70 to 72 atoms): 1 s each on one shared H100.", "rev-vdW-DF2 relaxation of a slab in our DFT code, 10 runs (70 to 72 atoms): 20 to 230 s each on 16 vCPUs (AMD EPYC, Intel Xeon).", "rev-vdW-DF2 single point on a slab in our DFT code, with a search for lower electronic states, 4 runs (70 to 72 atoms): 21 to 662 s each on 16 vCPUs (AMD EPYC, Intel Xeon).", "a search for a fragment's poses with the learned potential PET-MAD (66 atoms): 167 s on 16 vCPUs (AMD EPYC).", "a search for a fragment's poses among spectators with the learned potential PET-MAD (72 atoms): 281 s on 16 vCPUs (Intel Xeon).", "r²SCAN+rVV10 single point on a slab in our DFT code, with a search for lower electronic states, 3 runs (70 to 72 atoms): 95 to 105 s each on 16 vCPUs (AMD EPYC, Intel Xeon).", "optB88-vdW single point on a slab in our DFT code, with a search for lower electronic states, 3 runs (70 to 72 atoms): 21 to 53 s each on 16 vCPUs (AMD EPYC, Intel Xeon).", "RPBE single point on a slab in our DFT code, with a search for lower electronic states, 3 runs (70 to 72 atoms): 18 to 33 s each on 16 vCPUs (AMD EPYC, Intel Xeon).", "rev-vdW-DF2 force constants of an adsorbate by finite differences in our DFT code (72 atoms): 156 s on 16 vCPUs (Intel Xeon).", "rev-vdW-DF2 relaxation with a molecule's height held in our DFT code, with the learned potential PET-MAD choosing the steps, 2 runs (72 atoms): 41 to 83 s each on 16 vCPUs (AMD EPYC, Intel Xeon)."]}